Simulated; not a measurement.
{"title": "Diffusion of Ti through Mo₂C, by Mo vacancies", "series": ["Guests in Mo₂C, on the Mo site", "Ti in conducting carbides, on a metal's site"], "method": "Plane-wave PAW DFT in our DFT code, in a neutral periodic cell of the ideal crystal, of fixed size, at 0 K, with no zero-point energy or spin–orbit coupling. The learned potential PET-OMat-S 1.0 proposed starting structures, and gives none of the values. r²SCAN relaxed them with quicker settings: a 2×2×2 k-mesh, a smearing of 0.2 eV, coarser grids, larger cores for a host's late metals, and plane waves that fade out around 390 eV. r²SCAN's energies are single points at those structures, on a 6×6×5 mesh (interpolated from a coarser one) with that cutoff at 450 eV and a search for lower electronic and magnetic states, and are extrapolated from a smearing of 0.1 eV to none. PBEsol, RPBE and optB86b-vdW gave single points on the coarse mesh, with spin only where r²SCAN has moments and with those structures stretched to each one's own lattice, and take r²SCAN's correction for the mesh. HSE06 did likewise at r²SCAN's lattice, for r²SCAN's lowest form and highest saddle alone, though a hybrid on so coarse a mesh is unreliable in a conductor.", "search": "The potential found 51 forms and tried 146 paths between them. r²SCAN then made 31 relaxations, screened the saddles that could matter by single points, and made 22 climbing-image elastic bands, from bent starts. No saddle's vibrations were calculated. The search allows one vacancy, within 5.6 Å of the guest, and at most one host atom on a wrong site, so it leaves out clusters of vacancies. This is diffusion through the perfect lattice, while in a real film grain boundaries are often much faster.", "definitions": "The migration barrier is the highest saddle of the lowest path found on which the guest can travel without end, over the defect's lowest form. The pair has to travel as a whole, so the vacancy must also get round the guest, or leave it and come back. A binding energy is positive where the two attract. The activation energies are the highest saddle over the lone guest on its site, with and without the cost of making the vacancy, and hold at low temperature while few guests are paired. But where a vacancy costs less than the binding energy, most guests on these sites are paired in equilibrium, so the one with equilibrium vacancies counts from the pair, and equals the migration barrier. Clusters aren't allowed for. A guest that prefers another sort of site has to pay that difference too. A removed host atom goes to a reservoir at either of two limits. Each is where the host meets that pure element (body-centred cubic Mo; diamond) or, if that comes first, where the other element's vacancies cost nothing. Each method has its own limits, which are named as in r²SCAN. These are outer bounds, which ignore antisites, the host's other compounds and any that the guest would form. A relaxation volume is by how much the defect would swell the crystal at a fixed shape (which the bulk modulus also assumes), and directions are on the conventional cell's three axes.", "known_errors": "Against measurements, the main method's activation energies with equilibrium vacancies, taken at a pure element's chemical potential or midway between the two and not at these records' narrower limits, were 51% off on average (2.25 eV, and at worst 101% too high, for Mo in MoSi₂) for 10 cases in TiC, ZrC, NbC, NiAl, MoSi₂, TiSi₂, CoSi₂ and TiN, and 9 were too high. That misses our mark for the values. The other functionals erred alike. The cell's size and the search's limits explain a part. The rest, which wasn't tested, is probably that real samples are off stoichiometry, and diffuse by clusters of defects or along boundaries. So diffusion in a real film may be many decades faster. The barrier wasn't checked apart from the other terms. In tests, a final mesh 1.6 times as dense moved 9 barriers by 0.01 eV on average (0.4% of their size, and 0.03 eV at most), and 21 vacancies' formation energies by 0.03 eV on average (1.4% of their size, and 0.13 eV at most). Cells of twice the size moved 14 barriers by 0.09 eV on average (3.0% of their size, and 0.39 eV at most), and 12 vacancies' formation energies by 0.07 eV on average (2.3% of their size, and 0.29 eV at most). VASP in our DFT code's place moved 7 barriers by 0.01 eV on average (0.3% of their size, and 0.02 eV at most), and 4 vacancies' formation energies by 0.01 eV on average (0.3% of their size, and 0.02 eV at most). The search can miss a lower path or form. Of 53 routes that a test searched again, twice as hard and with other potentials, 4 ended with a saddle or a resting form over 0.1 eV lower, and 2 with one that much higher, by up to 23% of the barrier. Binding energies are less sure in proportion. The denser mesh moved 7 of them by 0.03 eV on average (9% of their size, and 0.06 eV at most), and the larger cells moved 10 by 0.04 eV (10%, and 0.14 eV at most).", "host": {"name": "Mo₂C", "structure": "anti-α-PbO₂ type", "space_group": "Pbcn (60)", "r²SCAN lattice constants, Å": [4.725, 6.052, 5.209], "r²SCAN bulk modulus, GPa": 308, "supercell": "144 sites, at least 12.05 Å from their images", "formation energy, eV per atom": {"r²SCAN": -0.17, "PBEsol": -0.2, "RPBE": -0.18, "optB86b-vdW": -0.19}, "r²SCAN mean Bader charges, e": {"Mo": 0.8, "C": -1.61}, "r²SCAN chemical potentials, in eV from the pure elements'": {"Mo-rich": {"Mo": 0.0, "C": -0.51}, "C-rich": {"Mo": -0.25, "C": 0.0}}}, "values": {"migration barrier, eV": {"r²SCAN": 2.66, "PBEsol": 2.78, "RPBE": 2.6, "optB86b-vdW": 2.65}, "vacancy's formation energy, eV": {"against pure Mo": {"r²SCAN": 2.52, "PBEsol": 2.93, "RPBE": 2.46, "optB86b-vdW": 2.77}, "Mo-rich": {"r²SCAN": 2.52, "PBEsol": 2.93, "RPBE": 2.46, "optB86b-vdW": 2.77}, "C-rich": {"r²SCAN": 2.27, "PBEsol": 2.63, "RPBE": 2.19, "optB86b-vdW": 2.49}}, "activation energy with equilibrium vacancies, eV": {"Mo-rich": {"r²SCAN": 5.17, "PBEsol": 5.7, "RPBE": 5.05, "optB86b-vdW": 5.42}, "C-rich": {"r²SCAN": 4.92, "PBEsol": 5.4, "RPBE": 4.78, "optB86b-vdW": 5.14}}, "binding energy of the lowest pair, eV": {"r²SCAN": 0.01, "PBEsol": 0.01, "RPBE": 0.01, "optB86b-vdW": 0.01}, "activation energy at a fixed concentration of vacancies, eV": {"r²SCAN": 2.65, "PBEsol": 2.78, "RPBE": 2.59, "optB86b-vdW": 2.65}, "r²SCAN binding energy of a pair 5.21 Å apart, partly with the quicker settings, eV": -0.01, "the path's highest hop that moves the guest": {"in which": "the guest moves 3.02 Å", "its top over the lowest pair, eV": {"r²SCAN": 2.66, "PBEsol": 2.73, "RPBE": 2.57, "optB86b-vdW": 2.65}}, "directions": "That barrier is for travel along [1 0 0] or any equivalent. A vacancy that goes further than 5.6 Å from the guest wasn't tried, and might open more directions at that barrier.", "migration barrier within the (0 1 0) plane or any equivalent (an upper bound), eV": {"r²SCAN": 2.67, "PBEsol": 2.85, "RPBE": 2.68, "optB86b-vdW": 2.69, "HSE06": 2.88}, "migration barrier in all three dimensions (an upper bound), eV": {"r²SCAN": 2.74, "PBEsol": 2.85, "RPBE": 2.76, "optB86b-vdW": 2.69}, "agreement": "r²SCAN, PBEsol, RPBE and optB86b-vdW put the migration barrier from 2.60 to 2.78 eV, a spread of 7% of r²SCAN's value."}, "rates": {"about": "Each is log₁₀ of a rate in s⁻¹, as ν exp(−E/kT) with that functional's energy. ν is 5.3 THz, the frequency in a sine-shaped well of the limiting hop's r²SCAN height, length and mass. That leaves out the entropy and the number of equivalent hops, which can add two or more decades, and an error of 0.1 eV is 0.75 decades at 400 °C.", "one pair's passages over the highest saddle": {"100 °C": {"r²SCAN": -23.2, "PBEsol": -24.9, "RPBE": -22.4, "optB86b-vdW": -23.1}, "400 °C": {"r²SCAN": -7.2, "PBEsol": -8.1, "RPBE": -6.8, "optB86b-vdW": -7.1}, "800 °C": {"r²SCAN": 0.2, "PBEsol": -0.3, "RPBE": 0.5, "optB86b-vdW": 0.3}}}, "the lowest form, in r²SCAN": {"form": "The guest is on a site of Mo, 0.03 Å from its centre. Empty site: Mo (5.6 Å from the guest).", "guest's nearest atoms' distances, Å": {"C": [2.1, 2.1, 2.13]}, "guest's Bader charge, e": 1.48, "guest's Bader volume, Å³": 9.4, "guest's moment, μB": 0.0, "relaxation volume, Å³": -4.2, "atoms around the guest (x y z from it, Å)": "C -1.22 -0.02 1.71; C -1.21 1.47 -0.90; C 1.14 -1.54 -0.92; Mo 2.32 1.48 0.83; Mo 2.35 -1.56 0.78; Mo -2.42 1.47 0.82; Mo 2.30 -0.01 -1.85; Mo -2.40 -1.54 0.83; Mo -0.03 1.47 2.61; Mo -0.02 1.47 -2.62; Mo -0.07 3.02 -0.01; Mo -2.44 0.01 -1.79; Mo -0.09 -1.57 2.61; Mo -0.07 -1.57 -2.62; Mo -0.05 -3.05 -0.02"}, "the highest saddle, in r²SCAN": {"on a hop in which": "the guest moves 3.02 Å", "guest's nearest atoms' distances, Å": {"C": [1.98, 2.3, 2.32], "Mo": [2.44]}, "guest's Bader charge, e": 1.46, "guest's Bader volume, Å³": 10.2, "guest's moment, μB": 0.0, "relaxation volume, Å³": -1.1, "atoms around the guest (x y z from it, Å)": "C 1.71 -0.87 0.48; C -0.74 2.14 0.39; C -0.71 0.67 -2.10; Mo -2.20 0.88 -0.58; Mo 0.41 2.26 -1.33; Mo 0.48 -2.35 1.32; Mo 2.75 0.70 -0.42; Mo -1.92 -0.81 2.16; Mo -1.96 -2.29 -0.40; C -0.69 0.67 2.98; C -3.16 -0.80 0.44"}, "path": {"about": "Energies here are r²SCAN's with the quicker settings, over form A, which is the lowest with the final ones. These hops can be repeated without end, and each round advances the guest by 4.72 Å along [1 0 0] on average.", "forms": {"A": {"energy, eV": 0.0, "form": "The guest is on a site of Mo, 0.03 Å from its centre. Empty site: Mo (5.6 Å from the guest)."}, "B": {"energy, eV": 0.03, "form": "The guest is on a site of Mo, 0.04 Å from its centre. Empty site: Mo (5.2 Å from the guest)."}, "C": {"energy, eV": 0.02, "form": "The guest is on a site of Mo, 0.03 Å from its centre. Empty site: Mo (5.2 Å from the guest)."}, "D": {"energy, eV": 0.02, "form": "The guest is on a site of Mo, 0.03 Å from its centre. Empty site: Mo (5.2 Å from the guest)."}, "E": {"energy, eV": 0.08, "form": "The guest is on a site of Mo, 0.05 Å from its centre. Empty site: Mo (3.0 Å from the guest)."}, "F": {"energy, eV": 0.12, "form": "The guest is on a site of Mo, 0.03 Å from its centre. Empty site: Mo (3.0 Å from the guest)."}, "G": {"energy, eV": 0.04, "form": "The guest is on a site of Mo, 0.03 Å from its centre. Empty site: Mo (4.1 Å from the guest)."}, "H": {"energy, eV": 0.01, "form": "The guest is on a site of Mo, 0.04 Å from its centre. Empty site: Mo (5.5 Å from the guest)."}, "I": {"energy, eV": 0.14, "form": "The guest is on a site of Mo, 0.05 Å from its centre. Empty site: Mo (2.9 Å from the guest)."}, "J": {"energy, eV": 0.17, "form": "The guest is on a site of Mo, 0.05 Å from its centre. Empty site: Mo (2.9 Å from the guest)."}, "K": {"energy, eV": 0.05, "form": "The guest is on a site of Mo, 0.04 Å from its centre. Empty site: Mo (4.8 Å from the guest)."}, "L": {"energy, eV": 0.16, "form": "The guest is on a site of Mo, 0.07 Å from its centre. Empty site: Mo (3.0 Å from the guest)."}, "M": {"energy, eV": 0.17, "form": "The guest is on a site of Mo, 0.07 Å from its centre. Empty site: Mo (2.9 Å from the guest)."}}, "hops": [{"from": "A", "to": "B", "in which": "an atom of Mo moves 2.83 Å", "top, eV": 2.49}, {"from": "B", "to": "C", "in which": "an atom of Mo moves 2.91 Å", "top, eV": 2.44}, {"from": "C", "to": "D", "in which": "an atom of Mo moves 2.9 Å", "top, eV": 2.43}, {"from": "D", "to": "E", "in which": "an atom of Mo moves 2.82 Å", "top, eV": 2.5}, {"from": "E", "to": "F", "in which": "the guest moves 3.02 Å", "top, eV": 2.64}, {"from": "F", "to": "G", "in which": "an atom of Mo moves 2.91 Å", "top, eV": 2.51}, {"from": "G", "to": "H", "in which": "an atom of Mo moves 2.91 Å", "top, eV": 2.44}, {"from": "H", "to": "I", "in which": "an atom of Mo moves 2.83 Å", "top, eV": 2.55}, {"from": "I", "to": "J", "in which": "the guest moves 2.88 Å", "top, eV": 1.84}, {"from": "J", "to": "K", "in which": "an atom of Mo moves 2.91 Å", "top, eV": 2.56}, {"from": "K", "to": "L", "in which": "an atom of Mo moves 2.82 Å", "top, eV": 2.52}, {"from": "L", "to": "E", "in which": "an atom of Mo moves 2.95 Å", "top, eV": 2.58}, {"from": "E", "to": "M", "in which": "an atom of Mo moves 2.9 Å", "top, eV": 2.52}, {"from": "M", "to": "M", "in which": "the guest moves 2.76 Å", "top, eV": null, "note": "Its top wasn't converged in DFT, but was judged to lie below the highest."}, {"from": "M", "to": "E", "in which": "an atom of Mo moves 2.9 Å", "top, eV": 2.52}, {"from": "E", "to": "D", "in which": "an atom of Mo moves 2.82 Å", "top, eV": 2.5}, {"from": "D", "to": "C", "in which": "an atom of Mo moves 2.9 Å", "top, eV": 2.43}, {"from": "C", "to": "B", "in which": "an atom of Mo moves 2.91 Å", "top, eV": 2.44}, {"from": "B", "to": "A", "in which": "an atom of Mo moves 2.83 Å", "top, eV": 2.49}]}, "run_times": ["r²SCAN relaxation of the perfect supercell, in our DFT code (144 atoms): 133 s on 16 vCPUs (AMD EPYC).", "r²SCAN single points at the full cutoff, on the fine mesh with a search for lower electronic states, and on the coarse mesh, in our DFT code, 12 runs (143 to 144 atoms): 696 to 1,862 s each on 32 vCPUs (AMD EPYC, AMD EPYC 9755, Intel Xeon).", "single points in PBEsol, RPBE, optB86b-vdW, in our DFT code, 4 runs (143 to 144 atoms): 348 to 4,576 s each on 8 vCPUs (AMD EPYC, Intel Xeon).", "relaxations of a reference crystal or molecule in each functional, in our DFT code, 8 runs (1 to 12 atoms): 5 to 66 s each on 8 vCPUs (AMD EPYC, Intel Xeon).", "a search for forms and paths with the learned potential PET-OMat-S 1.0, which only proposes structures (143 atoms): 1,152 s on 8 vCPUs (AMD EPYC).", "a stretch of the search for the lowest path, which is many r²SCAN relaxations and elastic bands, in our DFT code, 8 runs (143 atoms): 1,421 to 3,830 s each on 16 vCPUs (AMD EPYC, Intel Xeon).", "r²SCAN single points at the full cutoff, on the fine mesh with a search for lower electronic states, and on the coarse mesh, in our DFT code (143 atoms): 1,371 s on 16 vCPUs (AMD EPYC).", "single points in HSE06, in our DFT code (143 atoms): 71 s on one H100.", "a search for single sites' forms with the learned potential PET-OMat-S 1.0, which only proposes structures, 2 runs (143 to 144 atoms): 62 to 343 s each on 4 vCPUs (AMD EPYC, Intel Xeon).", "r²SCAN relaxations of one site, in our DFT code, 2 runs (143 to 144 atoms): 529 to 1,645 s each on 8 vCPUs (AMD EPYC, Intel Xeon)."]}